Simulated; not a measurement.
{"formula": "FeRh15Ir4", "space_group": "P4/mmm", "property": "Bader charges", "method": {"name": "r²SCAN, with Bader's analysis of the density", "program": "our DFT code", "known_error": "In our tests on over 100 crystals, our DFT code's and VASP's mean charges of an element differed by 0.01 e in the median, and by about 0.3 e at most, in perchlorates, where our DFT code's match a calculation with all the electrons."}, "notes": ["Sites are numbered by element in the order of the structure's list, and are given only where an element's atoms differ by 0.05 e or more.", "A Bader charge is not an oxidation state: in a salt it's usually smaller, and in an alloy it also counts how the atoms share the space.", "Our own script averages the atoms' charges, and gives any maximum of the density on a bond between two like atoms of a non-metal or metalloid to those atoms.", "Electrons between the atoms, as in an electride, count as an atom's unless the density has a maximum there.", "The values leave out spin–orbit coupling.", "The remaining notes are on the crystal's structure and ground state.", "r²SCAN puts the magnetic metals Cr, Fe and Co too low in energy beside many of their compounds, so one that has been made can seem unstable, most of all where that element is among its competing phases.", "r²SCAN can give a metal moments that are too large, or that the real one lacks, and can choose the wrong order."], "structure": {"cell": {"a": 3.803, "c": 19.024}, "sites": [["Fe", "1a", 0, 0, 0], ["Rh", "1c", 0.5, 0.5, 0], ["Rh", "2e", 0, 0.5, 0.5], ["Rh", "2h", 0.5, 0.5, 0.1995], ["Rh", "2h", 0.5, 0.5, 0.3994], ["Rh", "4i", 0, 0.5, 0.0992], ["Rh", "4i", 0, 0.5, 0.2992], ["Ir", "2g", 0, 0, 0.1989], ["Ir", "2g", 0, 0, 0.4001]], "relaxed_in": "r²SCAN", "starting_structure": "a calculated one from the Alexandria database"}, "values": {"mean_charges_e": {"Fe": 0.76, "Rh": -0.01, "Ir": -0.17}, "charges_of_unlike_sites_e": {"Rh1": -0.23, "Rh2": 0.06, "Rh3": 0.05, "Rh4": 0.06, "Rh5": -0.11, "Rh6": 0.06}, "mean_basin_volumes_Å3": {"Fe": 10.1, "Rh": 13.6, "Ir": 15.3}}, "ground_state": {"method": "r²SCAN", "program": "our DFT code", "energy_above_hull_meV_per_atom": 18, "magnetic_order": "antiferromagnetic"}, "run_times": {"this_property": ["Our DFT code, r²SCAN single point with Bader charges (40 atoms, 392 k-points, spin-polarised): 17 min on 16 vCPUs (Intel Xeon)."]}}